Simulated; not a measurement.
{"formula": "Sc2Fe2C3", "space_group": "C2/m", "property": "relaxed structure and formation energy", "method": {"name": "r²SCAN", "program": "dft", "known_error": "On magnetic metals in our tests, it missed measured formation enthalpies by 0.08 eV per atom and volumes by 2% on average. Its competing phases and elements may have used any of our builds. Put on one zero, their energies agreed within 0.13 meV per atom in nine of ten, but about one magnetic run in fifty ended in another state."}, "notes": ["A learned potential took the relaxation's first steps, and DFT finished it. No distortion of lower symmetry was looked for, except any that an order of spins or orbitals brings, so the crystal may be unstable against one.", "The hull is built from a list of measured and predicted phases of these elements, in the same method. Most of those were relaxed by a learned potential and then loosely by DFT, which in a few left the potential's cell as it was.", "In our tests the cohesive energies of 22 transition metals missed by 0.4 eV per atom on average, and a compound carries its elements' errors in proportion.", "The states at the Fermi level are averaged over about 0.1 eV.", "A label such as C1 counts that element's sites, in the structure's order.", "The formation energy is relative to hcp Sc (ferromagnetic in r²SCAN, unlike the real metal; the moments lower that metal by about 40 meV per Sc atom), ferromagnetic bcc Fe and graphite.", "r²SCAN puts the magnetic metals Cr, Fe and Co too low in energy beside many of their compounds, so one that has been made can seem unstable, most of all where that element is among its competing phases. In our tests, the formation energies of CoSb, Co₂P, Zr₂Co, HfCo₂, FeGe, FeSi and Cr₃Si lay about 0.1 to 0.2 eV per atom above measured ones, but those of Pt's alloys with Cr or Fe (CrPt₃, FePt, FePt₃ and Fe₃Pt) lay about as far below.", "r²SCAN can give a metal moments that are too large, or that the real one lacks, and can choose the wrong order."], "caution": "Some of these results are doubtful; see the notes after them.", "values": {"formation_energy_eV_per_atom": -0.294, "energy_above_hull_meV_per_atom": 86, "cohesive_energy_eV_per_atom": 6.04, "band_gap_eV": 0.0, "states_at_fermi_level_per_eV_per_atom": 0.24, "unenhanced_sommerfeld_coefficient_mJ_per_K2_per_mol_of_atoms": 0.57, "density_g_per_cm3": 4.91, "volume_Å3_per_atom": 11.48, "magnetic_order": "antiferromagnetic", "kind_of_order_is_decided_in_this_method": true, "net_moment_μB_per_formula_unit": 0.0, "dimensions_of_bonding": 3, "is_polar": false, "nearest_neighbours_Å": {"Fe–C": 1.87, "Sc–C": 2.25}, "neighbours": {"Sc": "5 C (1 at 2.25, 2 at 2.31 and 2 at 2.33 Å), 5 Fe (3 at 2.88 and 2 at 3.06 Å) and 6 Sc at 3.16 to 3.38 Å", "Fe": "4 C (1 at 1.87, 1 at 1.90 and 2 at 1.97 Å), 2 Fe at 2.52 Å and 5 Sc (3 at 2.88 and 2 at 3.06 Å)", "C1": "2 Fe at 1.87 Å (180° apart) and 4 Sc at 2.31 Å", "C2": "3 Fe (1 at 1.90 and 2 at 1.97 Å) and 3 Sc (1 at 2.25 and 2 at 2.33 Å)"}, "lowest_mixture_of_other_formulas": [{"formula": "Sc3FeC4", "space_group": "Immm", "share_of_atoms": 0.762, "formation_energy_eV_per_atom": -0.499, "structure_is_from": "the Materials Project"}, {"formula": "Fe", "share_of_atoms": 0.191}, {"formula": "C", "share_of_atoms": 0.048}], "energy_above_that_mixture_meV_per_atom": 86}, "structure": {"cell": {"a": 10.523, "b": 3.159, "c": 5.329, "beta": 114.92}, "sites": [["Sc", "4i", 0.3924, 0, 0.1623], ["Fe", "4i", 0.1646, 0, 0.3257], ["C", "2a", 0, 0, 0], ["C", "4i", 0.2347, 0, 0.7177]], "relaxed_in": "r²SCAN", "before_relaxation": {"source": "a calculated one, made by putting other elements into a structure from the Materials Project or the Crystallography Open Database and relaxing it with the learned potential PET-OMat", "space_group": "C2/m", "cell": {"a": 10.452, "b": 3.158, "c": 5.339, "beta": 115.58}, "sites": [["Sc", "4i", 0.3922, 0, 0.1647], ["Fe", "4i", 0.1664, 0, 0.3228], ["C", "2a", 0, 0, 0], ["C", "4i", 0.2359, 0, 0.7151]]}}, "notes_on_the_results": {"notes": ["Through its 5 C, Sc shares edges with 5 Sc and 3 Fe, and corners with 2 Sc (Sc–C–Sc 180°) and 7 Fe. Through its 4 C, Fe shares edges with 3 Sc and 2 Fe, and corners with 7 Sc and 3 Fe (Fe–C–Fe 107 to 180°).", "Another structure of this formula, one from Alexandria in space group C2/m too but with its atoms arranged differently, lies 20 meV per atom above the crystal.", "In its magnetic order, a distortion shifts atoms by up to 0.01 Å, which is averaged out in the structure that is given.", "It has no gap, as the valence and conduction bands overlap, by at least 0.24 eV."]}, "run_times": {"relaxation_and_ground_state": ["r²SCAN single point, 5 runs (7 atoms): from 8 s (120 k-points, spin-polarised) to 21 s (480 k-points, spin-polarised, light settings) on 4 vCPUs (AMD EPYC), summing to 70 s.", "r²SCAN single point, 30 runs (spin-polarised): from 7 s (7 atoms, 648 k-points, light settings) to 58 s (28 atoms, 400 k-points) on 16 vCPUs (AMD EPYC), summing to 10 min.", "r²SCAN relaxation, 10 runs (spin-polarised): from 17 s (7 atoms, 480 k-points, 6 steps) to 46 s (28 atoms, 147 k-points, 7 steps) on 16 vCPUs (AMD EPYC), summing to 4.4 min.", "r²SCAN single point with band energies, 3 runs (28 atoms, 400 k-points, spin-polarised): from 64 s (bands at 25 k-points) to 99 s (bands at 220 k-points) on 16 vCPUs (AMD EPYC), summing to 3.9 min.", "Together these used 5.1 vCPU-hours."]}}